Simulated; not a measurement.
{"property": "adsorption energy beyond DFT", "adsorbate": "Cl", "adsorbate_name": "chlorine atom", "adsorbate_formula": "Cl", "surface": "bare θ-TaN(0001), ending in Ta", "series": ["Adsorption of single atoms on bare θ-TaN(0001), ending in Ta, changing the element", "Adsorption of Cl on the bare close-packed faces of TiN, TaN and WC, changing the compound"], "definition": "The energy of the slab with one adsorbate, less those of the relaxed clean slab and the free adsorbate, so that a negative one means binding. It has no zero-point, thermal or spin–orbit term.", "slab": "The slab was cut from the bulk crystal, with 7 atomic layers, and Ta outermost on both sides. The lowest 3 are held at the bulk's places. Its cell has 48 Ta and 36 N, and one adsorbate on one side, which is 1.12 per nm².", "structures": "A value beyond DFT is from single points on r²SCAN+rVV10's lattice and structures, and not at its own minimum. The structure with the adsorbate is the lowest found in which it stays whole, from poses that learned potentials proposed. It is bonded to 3 Ta of the surface, in a hollow with an atom of the next layer beneath it.", "methods": {"RPA": "Exact exchange and the RPA's correlation on PBEsol's orbitals, with PAW, cutoffs of 570 eV for the orbitals and 200 eV for the response, and the DFT code's own corrections for that cutoff and for the mesh. It takes the whole slab, without spin, in a cell 24 Å high, with a shifted 2×2 mesh, and the free adsorbate in a box, spin-polarised, with 1 unpaired electron. The slab has Fermi–Dirac smearing of 0.1 eV.", "the functionals": "Plane-wave PAW DFT, with a dipole correction and Gaussian smearing of 0.2 eV, extrapolated to none. r²SCAN+rVV10 relaxed the slabs at a cutoff of 570 eV with a shifted 2×2 mesh, and their energies are single points with a shifted 3×3 mesh. rev-vdW-DF2, vdW-DF2 and RPBE each relaxed the lowest structure and its references again, with no search of its own (so a looser form may be lower in it) and with the slab scaled to its own lattice, at 510 eV (570 for vdW-DF2). The free adsorbate is in a box, at Γ with 0.01 eV of smearing. The DFT code's cutoffs are the middle of a smooth edge, and its single points have its search for lower electronic states. The slab's runs have no spin, and that with the adsorbate was tested for a magnetic state."}, "known_errors": {"beyond DFT": "This sort of face and adsorbate is unchecked against measurements. In tests of convergence alone, a finer mesh or a higher response cutoff moved the RPA by 0.01 eV (1%) on average.", "the functionals": "Against 5 measured energies of small molecules on RuO₂, IrO₂ and TiN, r²SCAN+rVV10 failed our check. It missed them by 0.47 eV on average (41% of their mean), mostly binding too strongly. The other methods' errors in the energies were 31% in rev-vdW-DF2, 17% in vdW-DF2 and 36% in RPBE. None of those adsorbates had Cl. Against the RPA on its own structures, on Cu, Ru, Mo and TiN, r²SCAN+rVV10 bound molecules more strongly by 0.42 eV on average (44%, in 38 cases), and atoms and radicals by 0.45 eV (12%, in 17). rev-vdW-DF2 did so by 21% and 13%. In 70 random cases, two searches that were at least as thorough as this one differed by over 0.05 eV in five (by up to 1.2 eV, or about 50%), and in a sixth only one of them found a minimum with the molecule whole. So a lower structure is missed in a few per cent or more. In 25 cases, 1.3 to 2 times the area moved the energy by 0.02 eV on average (1%), and 0.19 at most. On ten metallic faces two more held layers moved CO's and O's energies by 0.06 eV on average (2%), and by 0.13 at most."}, "notes": ["θ-TaN has the structure of WC, and isn't the usual hexagonal phase, ε. Barrier films are mostly cubic or amorphous.", "The energies here count from a higher, metastable form."], "adsorption_energy_eV": {"RPA": -4.71, "r²SCAN+rVV10": -5.33, "rev-vdW-DF2": -5.08, "vdW-DF2": -4.49, "RPBE": -4.5}, "agreement": "All the methods agree on the sign.", "structure": {"about": "In Å, from the slab's nearest atom, with z along the outward normal.", "cell_ang": [[10.15, 0.0, 0.0], [-5.075, 8.79, 0.0], [0.0, 0.0, 26.0]], "adsorbate": ["Cl 0.87 1.50 1.81"], "nearest_atoms_of_the_slab": ["Ta 0.00 0.00 0.00", "Ta 0.00 3.04 0.00", "Ta 2.63 1.52 0.00", "N 0.88 1.52 -1.43", "Ta -2.54 1.52 -0.01", "Ta 2.58 -1.44 -0.01", "Ta 2.58 4.47 -0.01", "N 0.88 -1.42 -1.47", "N -1.67 0.05 -1.47", "N -1.66 2.99 -1.47"]}, "run_times": ["the RPA on PBEsol's orbitals, in the DFT code, 2 runs (84 to 85 atoms): 166 to 172 s each on one H100.", "the RPA on PBEsol's orbitals, for the free adsorbate, in the DFT code (1 atoms): 16 s on one H200."]}